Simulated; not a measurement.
{"formula": "Ca2Mo3O8", "space_group": "P-1", "property": "orbital make-up of the electronic states", "method": {"name": "r²SCAN+U (U = 2.7 eV on Mo), with Löwdin's projections of the states", "program": "our DFT code", "known_error": "In our tests on eleven compounds of Cr to Ni, VASP's U, which acts on other orbitals than our DFT code's, gave the d states 1 to 9 points more of the valence edge, in one made the lowest empty state another band's, and moved the d states' centre up by up to 0.4 eV and the anion's p down by up to 0.6 in the five where those were compared, while another choice of orbitals often changes a share by 10 to 60% of itself."}, "notes": ["Our DFT code projects the states on free atoms' orbitals, made orthogonal by Löwdin's method, and our own script averages over energy, so counts and shares are approximate.", "A shell's centre is the mean energy of the middle 80% of its filled states, over all its element's atoms, and its marks are the means around their 10% and 90% points. Its count includes its share of the bonds, so a formally empty shell has one too.", "What a shell has below the lowest energy that is counted, as in the 2s bands of N, O and F, is left out, so its count can be short.", "Energies are from the valence-band top, and states are counted down to −12 eV. A shell may have gaps between its marks, so its centre is a mean and needn't be a level. Weight in a distant band can pull a mark far out, and the centre too.", "The U lowers the filled states of the shell that it acts on and raises the empty ones, so these figures depend on its size.", "The shares of the highest filled and the lowest empty state are means over any states that are degenerate with them. Those within 0.3 eV can differ, since a flatter band nearby can outweigh that state.", "The rest of the states lies in shells that aren't named, such as most elements' outer s, or in no orbital, as between the atoms. Most metals' empty p shells aren't projected on, so their neighbours' counts and shares take in part of that weight.", "The empty d shell of Ca is projected on for the shares, and not for the counts.", "The d shell of Ca is wide enough to take in part of the neighbours' states, so its weight in the filled states can be too high.", "The remaining notes are on the crystal's structure and ground state.", "The gap in r²SCAN+U may be too narrow, but a U on Mo or W can also open a gap in a crystal that is really a metal.", "r²SCAN+U can choose the wrong magnetic order, or give one to a crystal that really has none.", "With a U, an order of the d orbitals can distort a crystal far more than it really does."], "caution": "The crystal's structure or ground state is in some doubt; see the notes after the results.", "values": {"filled_shells": {"Mo 4d": {"electrons_per_atom": 3.8, "centre_eV": -3.85, "lower_mark_eV": -6.3, "upper_mark_eV": -0.4}, "O 2p": {"electrons_per_atom": 5.0, "centre_eV": -3.87, "lower_mark_eV": -5.8, "upper_mark_eV": -2.0}}, "shares_within_0.3_eV_of_the_valence_band_top_percent": {"Mo 4d": 55, "O 2p": 41, "Ca 3d": 1, "the rest": 3}, "shares_within_0.3_eV_of_the_conduction_band_bottom_percent": {"Mo 4d": 72, "O 2p": 22, "Ca 3d": 2, "the rest": 4}, "shares_of_the_highest_filled_state_percent": {"Mo 4d": 54, "O 2p": 42, "Ca 3d": 1, "the rest": 2}, "shares_of_the_lowest_empty_state_percent": {"Mo 4d": 73, "O 2p": 20, "Ca 3d": 2, "the rest": 5}, "other_spins_edge_below_the_valence_band_top_eV": 0.19, "other_spins_edge_above_the_conduction_band_bottom_eV": 0.05, "top_and_bottom_have_opposite_spins": true}, "structure": {"cell": {"a": 5.213, "b": 6.393, "c": 6.441, "alpha": 119.61, "beta": 107.75, "gamma": 90.31}, "sites": [["Ca", "2i", 0.1584, 0.7231, 0.4442], ["Mo", "1a", 0, 0, 0], ["Mo", "2i", 0.4926, 0.2627, 0.0075], ["O", "2i", 0.0988, 0.1048, 0.7779], ["O", "2i", 0.0991, 0.6765, 0.7897], ["O", "2i", 0.424, 0.0933, 0.2051], ["O", "2i", 0.438, 0.5913, 0.202]], "relaxed_in": "r²SCAN+U (U = 2.7 eV on Mo)", "starting_structure": "a calculated one from the Alexandria database"}, "ground_state": {"method": "r²SCAN+U", "program": "our DFT code", "energy_above_hull_meV_per_atom": 46, "magnetic_order": "ferrimagnetic"}, "notes_on_the_results": {"notes": ["The remaining notes are on the crystal's structure and ground state.", "The crystal's relaxation began in space group C2/m with 13 atoms in the primitive cell, and didn't keep that symmetry.", "Learned potentials relaxed some other structures of this formula and put them higher, and DFT didn't calculate them, so one may still be lower.", "Against the structure on which the magnetic orders were first compared, the lowest one's relaxation strains the crystal by up to 1.7%.", "The electrons with a U may settle in several states, and this is the lowest that a search found in this cell.", "A U works against bonds between atoms of Mo or W, and favours moments in their place. In this crystal, atoms of Mo or W have moments, and their polyhedra share edges or faces. Not all such neighbours really bond. But if these do, their moments, their couplings and the gap may be false, and a form with shorter bonds may be more stable. An oxide may also seem much more stable than it is: of 36 with such moments, the U lowered the energy above the hull in 28, and by over 100 meV per atom in 11."]}, "run_times": {"this_property": ["Our DFT code, r²SCAN+U single point with density of states, 2 runs (13 atoms, 5×5×5 k-mesh, 1,320-point k-mesh for the density of states, spin-polarised): 78 s to 1.7 min each on 16 vCPUs (AMD EPYC).", "Of these, the runs added for the analysis of the shells (methods run: r²SCAN+U) used 27 vCPU-minutes.", "Of these, the runs added for the analysis of the band edges (methods run: r²SCAN+U) used 21 vCPU-minutes.", "A calculation may also rest on runs that weren't added for it."]}}